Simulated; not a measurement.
{"material": "amorphous B₆₈N₃₂ at 3.021 g/cm³", "nominal_atomic_percent": {"B": 68.0, "N": 32.0}, "how_its_cells_were_made": "Learned potentials (NEPs) cooled 6 melts of about 100 atoms (starting temperature 4500 to 4800 K) at 9.9 to 42 K/ps, at the stated density. Of several coolings of each, the amorphous one of lowest energy was annealed by the learned potential PET-MAD. The amorphous ones were 4 from NEP89. VASP, in r²SCAN+rVV10 without spin, then relaxed each glass's atoms at 0 K. Springs hindered gas molecules from forming while it was hot. The density is an input. So fast a quench leaves far more dangling bonds than a real film has, and the composition may really crystallise or unmix.", "cell": "Number 1 of 4. One cell's values scatter about the glass's.", "atoms_in_the_cell": {"B": 68, "N": 32}, "structure": {"method": "A learned potential's quench, last relaxed in r²SCAN+rVV10 by our DFT code.", "cubic_cell_side_angstrom": 8.664, "positions_angstrom": {"B": [[2.06, 7.82, 3.32], [1.76, 5.82, 1.49], [4.61, 4.24, 3.16], [2.14, 5.02, 3.3], [8.62, 2.36, 6.44], [3.79, 8.36, 0.43], [4.05, 0.61, 2.81], [5.22, 2.92, 1.13], [5.31, 7.81, 4.42], [2.22, 7.83, 5.04], [0.19, 7.95, 6.62], [2.53, 6.82, 6.6], [5.31, 1.71, 3.2], [6.01, 0.26, 2.52], [3.34, 8.59, 6.08], [3.78, 3.51, 6.48], [0.52, 7.9, 4.15], [7.48, 7.99, 2.08], [8.36, 5.6, 3.1], [6.66, 6.79, 7.15], [3.13, 1.06, 1.45], [0.57, 3.29, 2.08], [7.51, 3.58, 4.7], [8.4, 4.92, 6.8], [0.6, 0.13, 2.66], [4.71, 8.29, 7.28], [0.38, 8.12, 1.14], [6.21, 0.65, 0.67], [3.83, 5.67, 0.06], [1.45, 1.3, 5.4], [0.12, 6.1, 8.35], [6.75, 1.11, 4.02], [1.43, 7.34, 7.91], [2.29, 0.81, 2.94], [0.44, 2.04, 3.22], [0.33, 0.18, 8.24], [5.17, 5.97, 1.14], [1.38, 1.0, 1.25], [2.85, 3.56, 1.31], [1.6, 2.24, 6.75], [5.86, 3.39, 8.25], [4.12, 6.02, 6.95], [6.84, 5.83, 0.86], [7.02, 3.34, 2.77], [5.0, 0.33, 5.65], [6.3, 5.86, 3.29], [7.55, 4.25, 0.45], [5.99, 4.59, 6.31], [4.81, 4.02, 4.8], [5.93, 2.16, 6.26], [4.02, 6.77, 2.44], [4.05, 1.75, 8.11], [1.35, 2.66, 0.7], [0.86, 1.72, 8.13], [6.8, 0.4, 5.64], [2.81, 2.9, 3.97], [1.4, 4.28, 5.77], [7.34, 6.63, 5.24], [4.6, 1.62, 4.69], [2.66, 1.15, 7.29], [7.57, 8.21, 0.26], [0.87, 6.3, 6.78], [7.6, 1.19, 8.1], [5.42, 4.74, 0.19], [1.65, 4.02, 8.33], [1.35, 6.22, 5.2], [6.93, 2.36, 0.49], [2.86, 8.2, 7.63]], "N": [[0.08, 4.58, 8.27], [8.62, 3.73, 5.81], [6.19, 3.43, 5.42], [1.77, 1.88, 4.05], [7.4, 6.77, 8.45], [5.52, 3.09, 2.56], [7.33, 6.46, 2.24], [6.14, 6.69, 4.46], [7.41, 7.79, 6.21], [8.65, 6.51, 4.37], [4.89, 2.66, 7.28], [4.7, 8.0, 3.07], [7.68, 2.29, 3.79], [4.96, 0.51, 8.48], [1.02, 6.81, 0.66], [3.09, 3.83, 2.84], [3.79, 2.42, 0.84], [0.86, 8.62, 5.42], [5.21, 6.97, 7.15], [3.8, 2.86, 5.04], [7.3, 1.58, 6.63], [2.21, 3.66, 6.89], [7.76, 3.22, 1.48], [2.55, 6.46, 2.71], [4.1, 6.96, 0.9], [7.29, 4.61, 3.58], [4.99, 5.58, 2.59], [4.54, 4.82, 6.16], [2.02, 4.98, 4.73], [0.87, 4.87, 2.41], [2.61, 4.88, 0.57], [7.08, 5.52, 6.41]]}}, "density": {"method": "It's an input.", "g_per_cm3": 3.02}, "pressure": {"method": "The static pressure at that density, in r²SCAN+rVV10 by our DFT code.", "known_error": "It was within 1.5 GPa of VASP's in 19 films. It depends on the quench, and isn't a prediction of a deposited film's stress.", "caution": "Some of these results are doubtful; see the notes after them.", "gpa": 12.8, "notes_on_the_results": {"caution": ["At this density the quenched network is strongly compressed, so the values below aren't those of a film that is free of stress."]}}, "thermal_conductivity": {"method": "Calculated by the harmonic theory of Allen and Feldman, in r²SCAN+rVV10 without spin, by our plane-wave PAW DFT code. That relaxed the cell's atoms again at its volume, to 0.003 eV/Å, and found its force constants by perturbation theory, at 500 eV and the k-point (¼, ¼, ¼). They were interpolated to 4×4×4 wavevectors. The long-ranged forces of the Born charges are left out in this cell, where the filled and empty levels at that k-point, which may be a defect's, lie within 0.5 eV, and the levels there are smeared by 0.05 eV. A mode's diffusivity sums its couplings to the others by the heat flux, and we gave that sum's delta function a Gaussian's standard deviation of 2.5 meV, which is four spacings of the lower half of the modes. The modes have Bose–Einstein statistics, and the structure is frozen at every temperature. Anharmonicity, the long free paths of sound waves, any electrons' heat and a film's interfaces are left out.", "known_error": "It failed its check, and can read far too low. For 17 films of silicon nitride, silicon and carbon at room temperature, it gave a median 0.7 of the measured value, and 0.4 to 1.0 for eight in ten. It told them apart no better than one constant does. Hydrogenated silicon came out at a third of the measured value, and a bulk diamond-like carbon at under a tenth. Three carbon films read 0.8 to 1.5 at room temperature, and 0.4 to 0.9 at 100 K.", "cautions": ["Some of these results are doubtful; see the notes after them."], "at_300_k_w_per_m_k": 2.08, "along_x_y_and_z_at_300_k_w_per_m_k": [2.01, 2.14, 2.1], "by_temperature_w_per_m_k": {"100 K": 0.474, "150 K": 0.925, "200 K": 1.37, "250 K": 1.76, "300 K": 2.08, "400 K": 2.54, "500 K": 2.82, "600 K": 3.01}, "notes_on_the_results": {"cautions": ["In this cell, halving or doubling the Gaussian changes the value at 300 K by 10%.", "In this cell, halving or doubling the Gaussian changes the value at 100 K by 33%."]}}, "notes_on_the_results": {"remarks": ["2 of the 6 melts ended with crystallites or stacked layers, and are left out."]}, "run_times": ["r²SCAN+rVV10 relaxation, perturbation theory and Allen–Feldman sums in our DFT code (100 atoms): 228 s on 16 vCPUs (AMD EPYC)."]}